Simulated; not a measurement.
{"formula": "Mo2Co21B6", "space_group": "Fm-3m", "property": "Raman spectrum", "method": {"name": "harmonic modes at Γ, from force constants by displacements in r²SCAN", "program": "The DFT code, with our own scripts for the modes and their symmetries", "known_error": "In our tests on 8 metals, half of 23 measured Raman lines were met within 2.1%, but three were 13 to 15% off."}, "notes": ["Only a few kinds of bond are examined in naming a mode's motion, so it may also stretch others.", "The lines' areas aren't calculated.", "Scattering by magnons is left out.", "The k-points can move a metal's low modes far: in our tests a denser mesh raised one by half in one metal, and made a large imaginary one real in another.", "The remaining notes are on the crystal's structure and ground state.", "r²SCAN puts the magnetic metals Cr, Fe and Co too low in energy beside many of their compounds, so one that has been made can seem unstable, most of all where that element is among its competing phases.", "r²SCAN can give a metal moments that are too large, or that the real one lacks, and can choose the wrong order."], "caution": "Some of these results are doubtful; see the notes after them.", "structure": {"cell": {"a": 10.407}, "sites": [["Mo", "8c", 0.25, 0.25, 0.25], ["Co", "4a", 0, 0, 0], ["Co", "32f", 0.3819, 0.3819, 0.3819], ["Co", "48h", 0, 0.1712, 0.1712], ["B", "24e", 0.2749, 0, 0]], "relaxed_in": "r²SCAN", "starting_structure": "a calculated one from the Materials Project"}, "values": {"lines_allowed_by_symmetry": 13, "strongest_line_cm-1": null, "strongest_line_percent_of_area": null, "strongest_line_efficiency_1e-9_per_cm_per_sr": null, "total_efficiency_1e-9_per_cm_per_sr": null, "lines": [{"frequency_cm-1": 143, "symmetry": "T2g", "kinetic_energy_and_motion": "Mo 63%, Co 37%"}, {"frequency_cm-1": 186, "symmetry": "Eg", "kinetic_energy_and_motion": "Co 89%"}, {"frequency_cm-1": 197, "symmetry": "T2g", "kinetic_energy_and_motion": "Co 96%"}, {"frequency_cm-1": 235, "symmetry": "T2g", "kinetic_energy_and_motion": "Co 76%, Mo 24%"}, {"frequency_cm-1": 269, "symmetry": "Eg", "kinetic_energy_and_motion": "Co 99%"}, {"frequency_cm-1": 273, "symmetry": "T2g", "kinetic_energy_and_motion": "Co 95%"}, {"frequency_cm-1": 278, "symmetry": "A1g", "kinetic_energy_and_motion": "Co 99%"}, {"frequency_cm-1": 304, "symmetry": "A1g", "kinetic_energy_and_motion": "Co 100%"}, {"frequency_cm-1": 313, "symmetry": "T2g", "kinetic_energy_and_motion": "Co 94%"}, {"frequency_cm-1": 324, "symmetry": "Eg", "kinetic_energy_and_motion": "Co 99%"}, {"frequency_cm-1": 495, "symmetry": "Eg", "kinetic_energy_and_motion": "B 87%; stretches Co–B"}, {"frequency_cm-1": 505, "symmetry": "A1g", "kinetic_energy_and_motion": "B 99%; stretches Co–B"}, {"frequency_cm-1": 573, "symmetry": "T2g", "kinetic_energy_and_motion": "B 98%; stretches Co–B"}], "optical_modes_by_where_symmetry_allows_them": {"Raman": "3A1g + 4Eg + 6T2g", "infrared": "8T1u", "neither Raman nor infrared": "A2g + 2A2u + 2Eu + 4T1g + 4T2u"}}, "ground_state": {"method": "r²SCAN", "program": "dft", "energy_above_hull_meV_per_atom": 31, "magnetic_order": "ferromagnetic"}, "notes_on_the_results": {"notes": ["In r²SCAN the crystal has no gap, so any laser would be in resonance.", "A separate calculation of its harmonic spectrum, by frozen waves, found no imaginary mode at its own wavevectors."]}, "run_times": {"this_property": ["r²SCAN finite-difference Γ-point phonons with their ground state (29 atoms, 7×7×7 k-mesh, spin-polarised): 31 min on 16 vCPUs (AMD EPYC)."]}}